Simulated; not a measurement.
{"material": "ReB₂ on GaN(000-1)", "family": "contacts to nitride semiconductors", "design": {"semiconductor": "GaN", "face": "(000-1)", "contact": "ReB2"}, "name": "ReB₂ on GaN(000-1)", "semiconductor": "GaN", "semiconductor_face": "(000-1)", "contact": "ReB2", "contact_structure": "relaxed from COD 2310090", "contact_space_group": "P6_3/mmc", "spin": "none, so any magnetic order is left out", "terminating_element": null, "segregated_element": null, "method": "Periodic cells of alternating semiconductor and contact, each with two interfaces and its own orientation of the contact, which takes the strain. The learned potential PET-MAD chose each cell's endings and arrangement. Our DFT code then relaxed all but the semiconductor's middle in r²SCAN (PAW, 480 eV). A barrier joins r²SCAN's Fermi level to the bulk's HSE06 band edges through the electrostatic potential in that middle, with spin–orbit coupling in the valence edge. It is the named face's, and the interface energy is the mean of that face's and the opposite one's. The interface energy is against the bulk semiconductor and the strained contact, whose strain energy is the learned potential's, at the chemical potentials given, which are in the middle of any range that is left free, and against the pure element for any added atoms. That with no reservoir has each cell at the potentials that favour it least, of those that the two crystals allow. A relaxation has settled once its forces are under 0.12 eV/Å and the next step promises under 0.03 eV, or once they are under 0.35 eV/Å and two steps have gained under 0.03 eV.", "check_against_measurements": {"summary": "This method failed its comparison with measurements on such contacts. Against published electron barriers of 13 contacts on GaN and AlN, it was 1.16 eV off (root mean square), though studies of n-type and p-type layers differ by more than that among themselves. Within one study, the difference between two contacts was 1.00 eV off, which is worse than the 0.42 eV of predicting none. AlGaN₂, BN, most compounds and interface energies are unchecked. That comparison came before the search was made to favour stoichiometric faces, and a rerun of most of its cases was still worse than predicting none. The calculated gaps of GaN and AlN are 3.15 and 5.61 eV, against a measured 3.43 (Liu et al., MRS Proceedings) and 6.02 (Physical Review B 82, 075208, 2010). So these values are this method's, and aren't known to be a real contact's.", "properties": {}}, "notes": ["with one cell, the barrier is that of the arrangement found, and another search could give a different one", "on this polar face the barrier is rough, as the potential's slope in the semiconductor's middle is followed in a straight line to the face", "every interface is clean and at 0 K; the search lets the outer 3 to 4 Å of each crystal mix, which for a reactive metal can take up most or all of the contact, as that may be only 11 Å thick", "the search is short and can miss the lowest arrangement, and the barriers have no image lowering or band bending", "the k-mesh is shifted to leave out the zone's centre, so states at a band's very edge aren't sampled; a negative barrier means that the Fermi level lies in the band, and its size is rough", "VASP supplied the band edges' small steps from the k-mesh to the true extrema, and the spin–orbit shift", "in choosing the cells, any more or less N than a stoichiometric face has was priced at whichever end of the semiconductor's range of chemical potentials favours it least", "the search could add or remove outer atoms, so the element that meets the contact needn't be the one that usually ends this face"], "caution": "Some of these results are doubtful; see the notes after them.", "electron_barrier_eV": 1.12, "hole_barrier_eV": 2.03, "hse06_band_gap_eV": 3.15, "interface_energy_J_per_m2": 2.96, "interface_energy_with_no_reservoir_J_per_m2": 3.83, "values_are": "means over the cells", "cells_without_a_result": 0, "barrier_standard_error_eV": 0.27, "barrier_standard_error_is": "from the 0.27 eV by which such a contact's cells usually scatter", "chemical_potentials_against_the_elements_eV": {"Ga": -0.65, "N": -0.65, "Re": -0.69, "B": -0.34}, "cells": [{"contact_face": "(0001)", "contact_strains_percent": [-3.2, -3.2], "area_angstrom2": 61.6, "formula": "B62Ga56N61Re36", "electron_barrier_eV": 1.12, "hole_barrier_eV": 2.03, "interface_energy_J_per_m2": 2.96, "rough_electron_barrier_at_the_opposite_face_eV": 1.24, "k_mesh": [4, 4, 1], "largest_force_eV_per_angstrom": 0.081, "relaxation_settled": true, "thickest_mixed_layer_angstrom": 0.1, "contact_atoms": 98, "contact_atoms_over_3.6_angstrom_from_the_semiconductors": 64, "structure_from_the_learned_potential": {"lattice_angstrom": [[6.377, 5.523, 0.0], [-7.971, 2.761, 0.0], [-1.241, 0.538, 36.154]], "species": ["B", "B", "B", "B", "B", "B", "B", "B", "B", "B", "B", "B", "B", "B", "B", "B", "B", "B", "Re", "Re", "Re", "Re", "Re", "Re", "Re", "Re", "Re", "N", "N", "N", "N", "N", "B", "N", "Ga", "Ga", "Ga", "Ga", "Ga", "Ga", "Ga", "N", "N", "N", "N", "N", "N", "Ga", "Ga", "Ga", "Ga", "Ga", "Ga", "Ga", "N", "N", "N", "N", "N", "N", "N", "Ga", "Ga", "Ga", "Ga", "Ga", "Ga", "Ga", "N", "N", "N", "N", "N", "N", "N", "Ga", "Ga", "Ga", "Ga", "Ga", "Ga", "Ga", "N", "N", "N", "N", "N", "N", "N", "Ga", "Ga", "Ga", "Ga", "Ga", "Ga", "Ga", "N", "N", "N", "N", "N", "N", "N", "Ga", "Ga", "Ga", "Ga", "Ga", "Ga", "Ga", "N", "N", "N", "N", "N", "N", "N", "Ga", "Ga", "Ga", "Ga", "Ga", "Ga", "Ga", "N", "N", "N", "N", "N", "N", "N", "Ga", "Ga", "Ga", "Ga", "Ga", "Ga", "N", "N", "N", "N", "N", "N", "N", "Ga", "B", "B", "B", "B", "B", "B", "B", "Re", "Re", "Re", "Re", "Re", "Re", "Re", "Re", "Re", "B", "B", "B", "B", "B", "B", "B", "B", "B", "B", "B", "B", "B", "B", "B", "B", "B", "B", "Re", "Re", "Re", "Re", "Re", "Re", "Re", "Re", "Re", "B", "B", "B", "B", "B", "B", "B", "B", "B", "B", "B", "B", "B", "B", "B", "B", "B", "B", "Re", "Re", "Re", "Re", "Re", "Re", "Re", "Re", "Re"], "cartesian_positions_angstrom": [[-1.955, 5.588, -13.406], [0.186, 7.447, -13.407], [2.839, 6.524, -13.402], [0.712, 4.687, -13.404], [5.492, 5.594, -13.403], [1.241, 1.925, -13.395], [-1.428, 2.843, -13.393], [3.37, 3.754, -13.382], [-4.074, 3.762, -13.365], [-1.407, 7.127, -12.738], [1.247, 6.224, -12.734], [-5.664, 3.464, -12.702], [-0.884, 4.38, -12.705], [1.794, 3.464, -12.692], [3.895, 5.266, -12.694], [-3.031, 2.545, -12.678], [-0.354, 1.604, -12.697], [-3.561, 5.292, -12.657], [-1.957, 5.632, -11.216], [5.461, 5.571, -11.201], [1.216, 1.995, -11.197], [2.889, 6.509, -11.192], [0.74, 4.668, -11.192], [3.375, 3.748, -11.143], [-4.101, 3.796, -11.073], [0.182, 7.439, -11.169], [-1.388, 2.777, -11.166], [-1.425, 7.09, -9.949], [-5.787, 3.519, -9.923], [1.308, 6.211, -9.932], [-1.908, 1.232, -9.892], [0.155, 3.214, -9.888], [-3.485, 5.376, -9.565], [-3.168, 5.511, -8.024], [3.049, 3.786, -8.412], [-1.515, 6.539, -8.112], [-6.298, 3.69, -8.07], [-1.611, 0.943, -8.043], [1.564, 6.412, -8.056], [-0.008, 3.627, -8.045], [-3.199, 3.529, -8.331], [3.179, 5.491, -7.48], [1.653, 2.772, -7.468], [-0.036, 5.49, -7.45], [0.02, 0.073, -7.438], [-4.735, 2.722, -7.436], [-1.638, 2.788, -7.442], [-4.771, 2.744, -5.505], [-3.199, 5.521, -5.385], [-1.602, 2.771, -5.508], [-0.002, 5.506, -5.505], [0.005, 0.039, -5.497], [1.613, 2.758, -5.528], [3.185, 5.513, -5.531], [-6.359, 3.681, -4.876], [3.197, 3.68, -4.896], [-3.192, 3.695, -4.888], [-1.608, 6.449, -4.921], [-1.61, 0.926, -4.882], [0.008, 3.668, -4.882], [1.592, 6.427, -4.879], [-6.377, 3.682, -2.917], [3.188, 3.682, -2.917], [-3.188, 3.682, -2.917], [-1.594, 6.443, -2.917], [-1.594, 0.92, -2.917], [0.0, 3.682, -2.917], [1.594, 6.443, -2.917], [-4.783, 2.761, -2.277], [-3.188, 5.522, -2.277], [-1.594, 2.761, -2.277], [0.0, 5.522, -2.277], [0.0, 0.0, -2.277], [1.594, 2.761, -2.277], [3.188, 5.522, -2.277], [-4.783, 2.761, -0.32], [-3.188, 5.522, -0.32], [-1.594, 2.761, -0.32], [0.0, 5.522, -0.32], [0.0, 0.0, -0.32], [1.594, 2.761, -0.32], [3.188, 5.522, -0.32], [-6.377, 3.682, 0.32], [3.188, 3.682, 0.32], [-3.188, 3.682, 0.32], [-1.594, 6.443, 0.32], [-1.594, 0.92, 0.32], [0.0, 3.682, 0.32], [1.594, 6.443, 0.32], [-6.377, 3.682, 2.277], [3.188, 3.682, 2.277], [-3.188, 3.682, 2.277], [-1.594, 6.443, 2.277], [-1.594, 0.92, 2.277], [0.0, 3.682, 2.277], [1.594, 6.443, 2.277], [-4.783, 2.761, 2.917], [-3.188, 5.522, 2.917], [-1.594, 2.761, 2.917], [0.0, 5.522, 2.917], [0.0, 0.0, 2.917], [1.594, 2.761, 2.917], [3.188, 5.522, 2.917], [-4.787, 2.769, 4.866], [-3.188, 5.533, 4.866], [-1.586, 2.767, 4.866], [-0.005, 5.522, 4.865], [0.008, -0.0, 4.865], [1.596, 2.764, 4.873], [3.189, 5.518, 4.866], [-6.381, 3.678, 5.507], [3.196, 3.683, 5.507], [-3.185, 3.689, 5.503], [-1.594, 6.446, 5.532], [-1.591, 0.918, 5.503], [-0.002, 3.691, 5.506], [1.589, 6.445, 5.503], [-3.174, 3.702, 7.436], [-1.585, 0.904, 7.437], [1.574, 6.451, 7.436], [0.065, 3.658, 7.467], [-6.384, 3.755, 7.469], [3.133, 3.644, 7.469], [-1.593, 6.447, 7.479], [3.174, 5.52, 8.058], [-1.58, 2.755, 8.059], [-4.78, 2.782, 8.06], [1.594, 2.765, 8.125], [-3.198, 5.535, 8.139], [-0.002, 5.512, 8.139], [-7.957, 2.769, 8.141], [3.123, 5.523, 9.958], [-1.554, 2.707, 9.96], [-4.748, 2.827, 9.961], [-3.214, 5.532, 10.07], [0.013, 5.5, 10.072], [0.022, 0.027, 10.074], [1.591, 6.508, 10.641], [-3.13, 3.661, 10.643], [-1.642, 0.889, 10.642], [-1.592, 6.446, 10.702], [3.29, 3.786, 10.922], [-0.134, 3.721, 10.925], [-6.338, 3.552, 10.928], [1.597, 2.768, 11.358], [4.456, 6.146, 12.102], [1.501, 6.881, 12.101], [-2.763, 3.553, 12.102], [-1.592, 6.455, 12.148], [3.7, 4.508, 12.189], [-0.966, 3.718, 12.191], [-5.915, 2.829, 12.191], [2.67, 5.831, 13.678], [-4.255, 3.066, 13.68], [-1.594, 2.162, 13.68], [5.302, 4.877, 13.712], [-0.021, 6.787, 13.713], [-2.084, 4.92, 13.713], [0.532, 3.956, 13.792], [3.159, 3.094, 13.792], [1.1, 1.249, 13.792], [4.25, 6.139, 15.206], [1.596, 7.066, 15.206], [-2.652, 3.38, 15.206], [-3.184, 6.137, 15.23], [-1.066, 7.982, 15.23], [-0.528, 5.227, 15.23], [-5.302, 4.284, 15.24], [2.136, 4.318, 15.239], [-0.018, 2.46, 15.24], [-1.599, 2.148, 15.916], [-4.243, 3.071, 15.916], [2.657, 5.841, 15.915], [1.063, 1.229, 15.946], [0.003, 6.758, 15.935], [0.53, 3.996, 15.946], [5.312, 4.913, 15.935], [-2.123, 4.912, 15.935], [3.192, 3.074, 15.947], [4.25, 6.143, 17.45], [1.598, 7.064, 17.45], [2.129, 4.304, 17.464], [-1.062, 7.982, 17.462], [-0.531, 5.222, 17.462], [-0.003, 2.46, 17.465], [-3.187, 6.141, 17.463], [-2.657, 3.378, 17.451], [-5.311, 4.297, 17.466], [-1.597, 2.152, 18.988], [-4.252, 3.073, 18.99], [2.656, 5.834, 18.986], [1.061, 1.233, 18.992], [0.0, 6.755, 18.986], [0.531, 3.993, 18.989], [5.312, 4.913, 18.987], [-2.127, 4.911, 18.988], [3.186, 3.072, 18.992], [4.25, 6.141, 19.694], [1.598, 7.061, 19.695], [2.126, 4.299, 19.7], [-1.063, 7.983, 19.696], [-0.531, 5.219, 19.697], [-0.002, 2.46, 19.702], [-3.19, 6.138, 19.7], [-2.658, 3.377, 19.698], [-5.314, 4.3, 19.702], [-1.597, 2.152, 21.228], [-4.254, 3.076, 21.237], [2.658, 5.83, 21.223], [1.066, 1.234, 21.235], [0.002, 6.757, 21.222], [0.535, 3.994, 21.226], [5.316, 4.91, 21.221], [-2.125, 4.909, 21.227], [3.184, 3.068, 21.236]]}, "structure_relaxed_in_r2scan": {"lattice_angstrom": [[6.377, 5.523, 0.0], [-7.971, 2.761, 0.0], [-1.177, 0.588, 36.235]], "species": ["B", "B", "B", "B", "B", "B", "B", "B", "B", "B", "B", "B", "B", "B", "B", "B", "B", "B", "Re", "Re", "Re", "Re", "Re", "Re", "Re", "Re", "Re", "N", "N", "N", "N", "N", "B", "N", "Ga", "Ga", "Ga", "Ga", "Ga", "Ga", "Ga", "N", "N", "N", "N", "N", "N", "Ga", "Ga", "Ga", "Ga", "Ga", "Ga", "Ga", "N", "N", "N", "N", "N", "N", "N", "Ga", "Ga", "Ga", "Ga", "Ga", "Ga", "Ga", "N", "N", "N", "N", "N", "N", "N", "Ga", "Ga", "Ga", "Ga", "Ga", "Ga", "Ga", "N", "N", "N", "N", "N", "N", "N", "Ga", "Ga", "Ga", "Ga", "Ga", "Ga", "Ga", "N", "N", "N", "N", "N", "N", "N", "Ga", "Ga", "Ga", "Ga", "Ga", "Ga", "Ga", "N", "N", "N", "N", "N", "N", "N", "Ga", "Ga", "Ga", "Ga", "Ga", "Ga", "Ga", "N", "N", "N", "N", "N", "N", "N", "Ga", "Ga", "Ga", "Ga", "Ga", "Ga", "N", "N", "N", "N", "N", "N", "N", "Ga", "B", "B", "B", "B", "B", "B", "B", "Re", "Re", "Re", "Re", "Re", "Re", "Re", "Re", "Re", "B", "B", "B", "B", "B", "B", "B", "B", "B", "B", "B", "B", "B", "B", "B", "B", "B", "B", "Re", "Re", "Re", "Re", "Re", "Re", "Re", "Re", "Re", "B", "B", "B", "B", "B", "B", "B", "B", "B", "B", "B", "B", "B", "B", "B", "B", "B", "B", "Re", "Re", "Re", "Re", "Re", "Re", "Re", "Re", "Re"], "cartesian_positions_angstrom": [[-2.016, 5.532, -13.454], [0.12, 7.401, -13.448], [2.779, 6.481, -13.453], [0.652, 4.649, -13.452], [5.43, 5.537, -13.437], [1.175, 1.88, -13.435], [-1.486, 2.798, -13.453], [3.3, 3.712, -13.429], [-4.139, 3.71, -13.43], [-1.468, 7.066, -12.774], [1.189, 6.194, -12.785], [-5.732, 3.413, -12.763], [-0.938, 4.33, -12.756], [1.725, 3.42, -12.73], [3.832, 5.225, -12.735], [-3.089, 2.508, -12.728], [-0.422, 1.554, -12.715], [-3.623, 5.246, -12.715], [-2.012, 5.553, -11.251], [5.38, 5.512, -11.231], [1.145, 1.934, -11.245], [2.849, 6.481, -11.272], [0.659, 4.628, -11.258], [3.309, 3.711, -11.23], [-4.189, 3.732, -11.183], [0.1, 7.394, -11.206], [-1.431, 2.742, -11.228], [-1.499, 7.028, -9.968], [-5.87, 3.46, -9.979], [1.282, 6.17, -10.001], [-1.95, 1.228, -9.911], [0.117, 3.176, -9.91], [-3.644, 5.247, -9.855], [-3.132, 5.582, -7.432], [3.239, 3.681, -8.266], [-1.562, 6.528, -8.076], [-6.297, 3.679, -8.087], [-1.622, 0.982, -8.045], [1.588, 6.404, -8.096], [0.03, 3.632, -8.049], [-3.2, 3.741, -8.164], [3.19, 5.49, -7.492], [1.675, 2.761, -7.469], [-0.015, 5.505, -7.468], [0.021, 0.092, -7.452], [-4.725, 2.727, -7.451], [-1.624, 2.822, -7.441], [-4.755, 2.754, -5.504], [-3.173, 5.542, -5.495], [-1.602, 2.787, -5.498], [0.001, 5.522, -5.509], [0.014, 0.034, -5.499], [1.633, 2.765, -5.519], [3.193, 5.506, -5.529], [-6.351, 3.688, -4.868], [3.205, 3.688, -4.857], [-3.185, 3.702, -4.855], [-1.578, 6.467, -4.867], [-1.599, 0.933, -4.877], [0.018, 3.678, -4.875], [1.604, 6.434, -4.874], [-6.377, 3.682, -2.917], [3.188, 3.682, -2.917], [-3.188, 3.682, -2.917], [-1.594, 6.443, -2.917], [-1.594, 0.92, -2.917], [0.0, 3.682, -2.917], [1.594, 6.443, -2.917], [-4.783, 2.761, -2.277], [-3.188, 5.522, -2.277], [-1.594, 2.761, -2.277], [0.0, 5.522, -2.277], [0.0, 0.0, -2.277], [1.594, 2.761, -2.277], [3.188, 5.522, -2.277], [-4.783, 2.761, -0.32], [-3.188, 5.522, -0.32], [-1.594, 2.761, -0.32], [0.0, 5.522, -0.32], [0.0, 0.0, -0.32], [1.594, 2.761, -0.32], [3.188, 5.522, -0.32], [-6.377, 3.682, 0.32], [3.188, 3.682, 0.32], [-3.188, 3.682, 0.32], [-1.594, 6.443, 0.32], [-1.594, 0.92, 0.32], [0.0, 3.682, 0.32], [1.594, 6.443, 0.32], [-6.377, 3.682, 2.277], [3.188, 3.682, 2.277], [-3.188, 3.682, 2.277], [-1.594, 6.443, 2.277], [-1.594, 0.92, 2.277], [0.0, 3.682, 2.277], [1.594, 6.443, 2.277], [-4.783, 2.761, 2.917], [-3.188, 5.522, 2.917], [-1.594, 2.761, 2.917], [0.0, 5.522, 2.917], [0.0, 0.0, 2.917], [1.594, 2.761, 2.917], [3.188, 5.522, 2.917], [-4.791, 2.767, 4.869], [-3.191, 5.53, 4.867], [-1.589, 2.764, 4.87], [-0.008, 5.52, 4.868], [0.004, -0.003, 4.867], [1.592, 2.762, 4.875], [3.185, 5.515, 4.869], [-6.384, 3.678, 5.502], [3.193, 3.681, 5.503], [-3.188, 3.688, 5.5], [-1.597, 6.444, 5.529], [-1.594, 0.915, 5.5], [-0.004, 3.689, 5.502], [1.586, 6.444, 5.5], [-3.178, 3.704, 7.439], [-1.588, 0.897, 7.439], [1.566, 6.448, 7.439], [0.058, 3.658, 7.471], [-6.39, 3.749, 7.472], [3.131, 3.641, 7.472], [-1.599, 6.445, 7.483], [3.165, 5.517, 8.052], [-1.585, 2.749, 8.046], [-4.783, 2.781, 8.053], [1.59, 2.762, 8.116], [-3.203, 5.535, 8.139], [-0.009, 5.511, 8.133], [-7.96, 2.766, 8.137], [3.109, 5.52, 9.957], [-1.562, 2.699, 9.948], [-4.753, 2.828, 9.958], [-3.217, 5.537, 10.084], [-0.008, 5.498, 10.075], [0.021, 0.018, 10.083], [1.573, 6.508, 10.633], [-3.13, 3.661, 10.63], [-1.649, 0.878, 10.624], [-1.599, 6.448, 10.717], [3.298, 3.804, 10.945], [-0.171, 3.722, 10.918], [-6.329, 3.532, 10.938], [1.58, 2.772, 11.374], [4.499, 6.192, 12.099], [1.499, 6.807, 12.107], [-2.822, 3.566, 12.103], [-1.598, 6.435, 12.175], [3.693, 4.548, 12.213], [-0.99, 3.695, 12.203], [-5.884, 2.834, 12.217], [2.68, 5.826, 13.706], [-4.261, 3.071, 13.715], [-1.585, 2.157, 13.7], [5.305, 4.898, 13.759], [-0.013, 6.783, 13.761], [-2.1, 4.908, 13.742], [0.523, 3.924, 13.811], [3.141, 3.098, 13.815], [1.098, 1.266, 13.822], [4.256, 6.138, 15.26], [1.596, 7.058, 15.255], [-2.657, 3.379, 15.264], [-3.175, 6.137, 15.257], [-1.066, 7.974, 15.26], [-0.53, 5.235, 15.254], [-5.307, 4.267, 15.273], [2.143, 4.32, 15.268], [-0.032, 2.467, 15.277], [-1.607, 2.145, 15.97], [-4.242, 3.064, 15.97], [2.66, 5.842, 15.975], [1.06, 1.226, 15.974], [0.001, 6.752, 15.98], [0.526, 4.005, 15.973], [5.32, 4.911, 15.983], [-2.124, 4.915, 15.982], [3.2, 3.071, 15.97], [4.25, 6.133, 17.483], [1.588, 7.062, 17.487], [2.13, 4.299, 17.49], [-1.062, 7.978, 17.509], [-0.54, 5.224, 17.501], [-0.01, 2.461, 17.492], [-3.179, 6.146, 17.505], [-2.659, 3.375, 17.484], [-5.315, 4.291, 17.499], [-1.595, 2.149, 19.028], [-4.25, 3.074, 19.028], [2.657, 5.832, 19.026], [1.062, 1.239, 19.037], [0.002, 6.753, 19.038], [0.531, 3.993, 19.026], [5.315, 4.912, 19.038], [-2.126, 4.91, 19.038], [3.19, 3.071, 19.037], [4.248, 6.142, 19.73], [1.597, 7.06, 19.73], [2.124, 4.3, 19.742], [-1.063, 7.986, 19.748], [-0.532, 5.218, 19.734], [-0.007, 2.465, 19.742], [-3.189, 6.134, 19.744], [-2.659, 3.372, 19.718], [-5.313, 4.298, 19.743], [-1.6, 2.15, 21.279], [-4.251, 3.073, 21.268], [2.661, 5.834, 21.254], [1.063, 1.237, 21.259], [0.004, 6.761, 21.256], [0.533, 3.999, 21.258], [5.318, 4.914, 21.265], [-2.121, 4.905, 21.256], [3.187, 3.072, 21.275]]}}], "notes_on_the_results": {"notes": ["in cell 1 the two interfaces together hold much more N than the semiconductor's formula gives, as the search could add and remove atoms; a real contact with less N to draw on could have another barrier", "the search could add or remove atoms at the chemical potentials given, as if from a reservoir, and the interface energy includes what that gained; had the two crystals been their only source, with pure elements left over, the same cells would give 3.83 J/m², or less if those elements reacted in turn"]}, "run_times": ["structure search with the learned potential PET-MAD, 2 runs (99 to 215 atoms): 602 to 1,528 s each on 16 vCPUs (AMD EPYC).", "r²SCAN relaxation in our DFT code (215 atoms): 522 s on 16 vCPUs (AMD EPYC).", "r²SCAN single point in our DFT code (215 atoms): 1,260 s on 16 vCPUs (AMD EPYC)."]}